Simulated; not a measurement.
{"formula": "CdAlSbTe", "space_group": "R3m", "property": "point defect", "of": {"defect": "Li on Cd's site"}, "method": {"name": "DD-RSH-CAM supercell at one k-point, with the atoms held where r²SCAN+rVV10 left them after a search in PBEsol, and corrected for its size", "program": "VASP 6.6.1, with our DFT code for the band gap and the permittivities, and pydefect 0.10.1 for the correction", "known_error": "Four deep acceptors' levels were 0.4 to 1.2 eV deeper than measured."}, "notes": ["Charges from +1 to −1 were calculated, in a supercell of 48 atoms whose images lie 11.8 Å apart. There, at one mean-value k-point, away from Γ, VASP relaxed eight defect structures with PBEsol, and then, with r²SCAN+rVV10, the best at each charge that the defect held. A relaxation stops, often at its first step in the second functional, once it is predicted to gain under 4 meV more in the first or 8 meV in the second, and that gain is counted. One that runs out of steps may have up to 50 meV left. The size correction (after Kumagai and Oba) uses a static permittivity of 11.0 to 11.6 by axis.", "Only the nearest neighbours are listed, so longer bonds may be left out.", "A shallow level's depth isn't the hybrid's own, since the model takes its mass and permittivity from the study in r²SCAN.", "The remaining notes are on the crystal's structure and ground state.", "The gap in r²SCAN+rVV10 is typically 20 to 30% too narrow, by our tests.", "With spin–orbit coupling a gap in r²SCAN+rVV10 is usually too narrow, so it needn't be nearer the real one than the gap without."], "caution": "Some of these results are doubtful; see the notes after them.", "structure": {"cell": {"a": 4.44, "c": 22.177}, "sites": [["Cd", "3a", 0, 0, 0], ["Al", "3a", 0, 0, 0.4946], ["Sb", "3a", 0, 0, 0.1249], ["Te", "3a", 0, 0, 0.614]], "relaxed_in": "r²SCAN+rVV10", "starting_structure": "a calculated one from the Materials Project"}, "values": {"host_band_gap_eV": 1.97, "stable_charges": [0, -1], "transition_levels": [{"charges": "0/-1", "above_valence_band_eV": 0.05, "below_conduction_band_eV": 1.92, "kind": "shallow acceptor"}]}, "ground_state": {"method": "r²SCAN+rVV10", "program": "our DFT code", "energy_above_hull_meV_per_atom": 15, "magnetic_order": "none"}, "notes_on_the_results": {"notes": ["VASP then ran DD-RSH-CAM on two of the defect's structures and on the perfect cell, with the atoms held. Those are the states that were stable in r²SCAN or might become so, and the hybrid hasn't tested any other charge. The valence-band top is the perfect cell's highest level, moved by r²SCAN's step from its k-point to the true top, and the gap of 2.0 eV is DD-RSH-CAM's by our DFT code. These values leave out spin–orbit coupling, which narrows the ground state's gap by 0.23 eV. DD-RSH-CAM's share of exact exchange falls from 100% at short range to 11% at long range, which is the inverse of the crystal's electronic permittivity, and is half way between at 0.4 Å.", "As the Fermi level rises through the gap, the defect's charge goes from 0 to −1. (0/−1) is shallow: no deeper state of its hole was found, and a hydrogen-like model with a calculated band mass of 0.45 free-electron masses binds it by roughly 0.049 eV. No positive state was found to be stable in the gap.", "Counting from the valence-band top, the study from r²SCAN+rVV10's energies, in HSE06's gap of 1.8 eV, has (0/−1) shallow, about 0.049 eV from the valence-band top by a hydrogen-like model.", "At a charge of −1, it has 3 Te at 2.68 Å and 1 Sb at 2.71 Å, where Cd had 1 Sb at 2.77 Å and 3 Te at 2.82 Å.", "In DD-RSH-CAM some of the charge is in a band at a charge of 0, so that state is left out.", "These further numbers aren't settled. A state at a charge of 0 isn't counted, since some of the charge is in a band. If it is counted, then by DD-RSH-CAM's own states, at 0 and −1, (0/−1) lies 0.19 eV above the valence-band top. The energy of so spread a hole depends on the cell. At its one k-point, the perfect crystal's highest filled level lies 0.18 eV below the valence-band top, and the hole gains up to 0.18 eV by exchange with itself."]}, "run_times": {"this_property": ["Our DFT code, r²SCAN DFPT permittivity and Born charges with their ground state (4 atoms, 196 k-points, 784-point k-mesh for the density and further k-points of its own for the field's response): 1.9 min on 4 vCPUs (Intel Xeon 6975P-C).", "Our DFT code, RPA@r²SCAN dielectric matrix at one q-point with its ground state (4 atoms, 4 k-points, 1,133 empty bands, 150 eV screening cutoff): 6 s on 16 vCPUs (AMD EPYC).", "Our DFT code, DD-RSH-CAM single point (4 atoms, 108 k-points): 30 s on 16 vCPUs (Intel Xeon).", "Our DFT code, r²SCAN single point, 2 runs (4 atoms): 2 s (75 k-points) and 7 s (338 k-points) on 4 vCPUs.", "Our DFT code, r²SCAN single point with band energies, 3 runs (4 atoms): from 3 s (75 k-points, bands at 3 k-points) to 14 s (196 k-points, bands at 4 k-points) on 4 vCPUs (AMD EPYC), summing to 23 s.", "Our DFT code, HSE06 single point with band energies (4 atoms, 75 k-points, bands at 1 k-point): 25 s on 16 vCPUs (AMD EPYC).", "Our DFT code, r²SCAN DFPT Γ-point phonons, permittivity and Born charges with their ground state (4 atoms, 108 k-points, 432-point k-mesh for the density and further k-points of its own for the field's response): 3.5 min on 4 vCPUs (Intel Xeon).", "pydefect, finite-size charge corrections, 8 runs: 2 to 3 s each on 4 vCPUs, summing to 17 s.", "Its runs, timed or not, include those on the perfect crystal, and the semilocal search for the defect's structures."]}}